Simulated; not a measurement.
{"formula": "KGdNb6Cl18", "space_group": "R3", "property": "relaxed structure and formation energy", "method": {"name": "r²SCAN+rVV10", "program": "dft"}, "notes": ["A learned potential took the relaxation's first steps, and DFT finished it. No distortion of lower symmetry was looked for, except any that an order of spins or orbitals brings, so the crystal may be unstable against one.", "The hull is built from a list of measured and predicted phases of these elements, in the same method. Most of those were relaxed by a learned potential and then loosely by DFT, which in a few left the potential's cell as it was.", "In our tests the cohesive energies of 22 transition metals missed by 0.4 eV per atom on average, and a compound carries its elements' errors in proportion.", "A label such as Nb1 counts that element's sites, in the structure's order.", "The formation energy is relative to bcc K, ferromagnetic hcp Gd, bcc Nb and Cl₂ molecules.", "Our list of phases has no other structure of this formula, so none was compared.", "The gap of a halide in r²SCAN+rVV10 is typically 25 to 35% too narrow, by our tests.", "r²SCAN+rVV10 can choose the wrong magnetic order, or give one to a crystal that really has none."], "caution": "Some of these results are doubtful; see the notes after them.", "values": {"formation_energy_eV_per_atom": -1.847, "energy_above_hull_meV_per_atom": 0, "cohesive_energy_eV_per_atom": 4.52, "band_gap_eV": 1.19, "gap_is_direct": false, "least_direct_gap_eV": 1.2, "density_g_per_cm3": 3.68, "volume_Å3_per_atom": 24.16, "magnetic_order": "ferromagnetic", "kind_of_order_is_decided_in_this_method": false, "net_moment_μB_per_formula_unit": 7.0, "dimensions_of_bonding": 3, "is_polar": true, "nearest_neighbours_Å": {"Nb–Cl": 2.44, "Gd–Cl": 2.65, "K–Cl": 3.4}, "neighbours": {"K": "12 Cl at 3.40 to 3.53 Å [KCl₁₂ anticuboctahedron]", "Gd": "6 Cl (3 at 2.65 and 3 at 2.70 Å) [GdCl₆ octahedron]", "Nb1 and Nb2": "5 Cl at 2.44 to 2.67 Å and 4 Nb at 2.89 to 2.91 Å", "Cl1": "1 Nb at 2.64 Å and 1 Gd at 2.65 Å", "Cl2, Cl5 and Cl6": "2 Nb at 2.46 Å (72° apart) and 1 K at 3.45 to 3.53 Å", "Cl3": "2 Nb at 2.44 and 2.45 Å (73° apart)", "Cl4": "1 Nb at 2.67 Å, 1 Gd at 2.70 Å and 1 K at 3.40 Å"}, "lowest_mixture_of_other_formulas": [{"formula": "Nb3Cl7", "space_group": "Cmce", "share_of_atoms": 0.769, "formation_energy_eV_per_atom": -1.604, "structure_is_from": "the Materials Project"}, {"formula": "K2GdCl5", "space_group": "Pnma", "share_of_atoms": 0.154, "formation_energy_eV_per_atom": -2.558, "structure_is_from": "the Materials Project"}, {"formula": "GdCl3", "space_group": "P6_3/m", "share_of_atoms": 0.077, "formation_energy_eV_per_atom": -2.69, "structure_is_from": "the Materials Project"}], "energy_above_that_mixture_meV_per_atom": -13}, "structure": {"cell": {"a": 9.247, "c": 25.455}, "sites": [["K", "3a", 0, 0, -0.0007], ["Gd", "3a", 0, 0, 0.2765], ["Nb", "9b", 0.0379, 0.1975, 0.8244], ["Nb", "9b", 0.1749, 0.7058, 0.3981], ["Cl", "9b", 0.0354, 0.2526, 0.2177], ["Cl", "9b", 0.0457, 0.2331, 0.6675], ["Cl", "9b", 0.0571, 0.2454, 0.4451], ["Cl", "9b", 0.1177, 0.7062, 0.0047], ["Cl", "9b", 0.145, 0.7228, 0.7772], ["Cl", "9b", 0.1456, 0.7117, 0.555]], "relaxed_in": "r²SCAN+rVV10", "before_relaxation": {"source": "a calculated one from the Materials Project", "space_group": "R3", "cell": {"a": 9.442, "c": 25.891}, "sites": [["K", "3a", 0, 0, 0], ["Gd", "3a", 0, 0, 0.2764], ["Nb", "9b", 0.0384, 0.1956, 0.8241], ["Nb", "9b", 0.1773, 0.7063, 0.3985], ["Cl", "9b", 0.0299, 0.2481, 0.218], ["Cl", "9b", 0.0461, 0.2298, 0.6689], ["Cl", "9b", 0.0599, 0.2516, 0.4452], ["Cl", "9b", 0.1155, 0.7001, 0.0045], ["Cl", "9b", 0.1417, 0.7257, 0.7772], ["Cl", "9b", 0.1486, 0.7121, 0.5537]]}}, "notes_on_the_results": {"notes": ["Through its 6 Cl, Gd shares corners with 6 Nb. Through its 5 Cl, each Nb shares corners with 1 Gd and 4 Nb (Nb–Cl–Nb 72 to 73°). That count leaves out K.", "The magnetic order is undecided, since the lowest states are too close to rank with confidence. The spins lie 9.2 Å or more apart and hardly couple, so they would be paramagnetic at all but the lowest temperatures.", "The band gap is indirect, from the zone-boundary point k = (0, 0, 1.5) to a point near k = (0.24, −0.12, 1.01). At their nearest, the two edges' k-points lie 0.20 Å⁻¹ apart. Both edges of the gap belong to the minority spin. The least direct gap within one spin lies at the zone-boundary point k = (0, 0, 1.5). Here k is in the reciprocal axes of the conventional cell."], "on_the_method": {"known_error": "On compounds with a large volume per atom in our tests, it missed measured formation enthalpies by 0.06 eV per atom and volumes by 1.7% on average. Its competing phases and elements may have used any of our builds. Put on one zero, their energies agreed within 0.13 meV per atom in nine of ten, but about one magnetic run in fifty ended in another state."}}, "run_times": {"relaxation_and_ground_state": ["The learned potential PET-OMat, first guess at the structure, which DFT may not use (26 atoms): 7 s on 4 vCPUs (AMD EPYC).", "r²SCAN+rVV10 single point, 8 runs (spin-polarised): from 6 s (26 atoms, 16 k-points, light settings) to 2.3 min (52 atoms, 32 k-points) on 16 vCPUs (Intel Xeon), summing to 5.3 min.", "r²SCAN+rVV10 relaxation (26 atoms, 16 k-points, spin-polarised, 7 steps): 33 s on 16 vCPUs (Intel Xeon).", "r²SCAN+rVV10 single point with band energies, 3 runs (26 atoms, 4×4×4 k-mesh, spin-polarised): from 60 s (bands at 19 k-points) to 82 s (bands at 40 k-points) on 16 vCPUs (Intel Xeon), summing to 3.5 min.", "Together these used 2.5 vCPU-hours."]}}